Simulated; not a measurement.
{"step": "H in a bond of the channel → H on the interface's N, in a cell of charge +1", "site": "one of the stack's own N atoms", "place": "1.0 Å into the 4H-SiC from interface 2, the C face, (000-1), of 4H-SiC under nitrided SiO₂", "stack": "nitrided SiO₂ on the polar faces of 4H-SiC", "series": ["a proton that crosses the interface in a stack of nitrided SiO₂ on the polar faces of 4H-SiC"], "model": "The clean cell has 283 atoms and is 11.1 × 11.1 Å in the plane. It repeats 15 Å of 4H-SiC and 12 Å of amorphous SiO₂, with no vacuum. In the plane the 4H-SiC has r²SCAN's lattice constant (a = 3.078 Å). The film is one small, fully bonded network of about 2.3 g/cm³, which stands in for the glass. It has five N atoms near interface 1, but its band edges and permittivity are taken as the pure oxide's. Interface 1 has six Si–O and five Si–N bonds to the film, with one C adatom on three Si. Interface 2 has three C–Si and three C–O bonds to the film, with eight threefold N atoms in place of C. The cell is one of 48 networks that were annealed by switching bonds under a model of springs, with three H atoms on chosen sorts of site. The learned potential PET-MAD relaxed the lowest, and r²SCAN chose among eight for a low energy, a clean gap, a small field in the channel and a usual density. The cell was aged until 47 anneals and pushes with PET-MAD proposed nothing that r²SCAN put 0.01 eV lower. r²SCAN then relaxed its atoms and its period. A real interface has many local structures, and this is only one.", "method": "Plane-wave PAW DFT in our DFT code, with waves that fade out about a cutoff of 510 eV and end at 561, the one k-point (¼, ¼, ¼) and 0.01 eV of Gaussian smearing. A model of springs sketched routes for this step, with its possible partners and the sides from which they meet. A learned potential followed those, and proposed 3 routes. The meta-GGA r²SCAN took a single point at each one's top, and relaxed the ends of each, with all atoms free in a fixed lattice. It ran a climbing-image nudged elastic band of five inner images on 3 of them, and the one with about the lowest top is given, with a preference for the named bonds and for low ends. The screened hybrid HSE06 then relaxed that route's ends and band again. The values in the double range-separated hybrid HISS are single points on HSE06's structures. A charge's periodic images are removed by this study's own solution of Komsa and Pasquarello's model for layered dielectrics. A band edge is the bulk's in the same functional, lined up by the potential in its layer. Every functional's start, top and end were solved with a search for lower electronic states. This is one step at one site of one model, and another mechanism can be lower. The energies have no vibrations, tunnelling or temperature.", "known_errors": "Against 10 measured activation energies of H₂'s reaction with dangling bonds and of the H's loss, with zero-point terms, HSE06 was 0.35 eV off on average (16% of their size). That missed our marks, but beat predicting no change between like cases. The others' mean misses were: HISS 0.36 eV (17%), r²SCAN 0.39 eV (18%). At the Si and Ge of a channel, its barriers counted from H₂ in the gas were on average 0.33 eV too low (21%), and its energies to free an H atom 0.48 eV too high (18%). Some of the measured barriers count from H₂ dissolved in the oxide, which could move that first error by 0.1 eV (6%) either way. Those are all in Si, SiGe, SiC or SiO₂, and no other material's, passivant's or step's energy was checked. In 162 cases drawn at random, a wider search from another seed found a top over 0.1 eV lower in r²SCAN for 11, by up to 1.05 eV (65% of its barrier). In 124 cases, VASP's r²SCAN barrier on the same structures differed by 0.01 eV on average (0.9%).", "notes": ["In r²SCAN another route's start, with the reactants placed otherwise, lies 0.39 eV under this one's, so the barrier from there is that much higher."], "conventions": "The reaction energy is the end's less the start's. Each is this route's own local minimum, with the reactants or the products side by side, and their lowest form can lie well under it. Atoms keep their numbers in the clean stack, but for added ones and the site's own H, which follow those, and z runs across the layers. Each near atom is given in one periodic image, so a bond may cross the cell's edge. An IAO charge is an atom's charge in our DFT code's intrinsic atomic orbitals. This thin cell's gap is wider than the bulk's, so it can hold a carrier on atoms that it would leave in a thick layer.", "bonds_in_HSE06": {"broken": ["C37–H284"], "formed": ["N9–H284", "Si22–C37"]}, "barrier_eV": {"HSE06": 0.39, "HISS": 0.51, "r²SCAN": 0.47}, "reverse_barrier_eV": {"HSE06": 0.87, "HISS": 0.96, "r²SCAN": 0.77}, "reaction_energy_eV": {"HSE06": -0.48, "HISS": -0.45, "r²SCAN": -0.3}, "agreement_of_the_functionals": {"spread_of_the_barrier": "0.12 eV, or 31% of HSE06's barrier", "all_give_the_reaction_energy_one_sign": true}, "paths": {"HSE06": {"distance_along_it_angstrom": [0.0, 0.41, 0.92, 1.4, 1.8, 2.23, 2.58], "uncorrected_energy_eV": [0.0, 0.04, 0.13, 0.22, 0.39, -0.31, -0.48], "lengths_angstrom": {"N9–H284": [2.55, 2.27, 1.99, 1.84, 1.45, 1.05, 1.03], "Si22–C37": [2.67, 2.77, 2.6, 2.21, 1.98, 1.92, 1.89], "Si22–H284": [1.74, 1.74, 1.73, 1.75, 1.74, 1.86, 2.03], "C37–H284": [1.09, 1.08, 1.09, 1.11, 1.32, 1.79, 2.05]}}, "r²SCAN": {"distance_along_it_angstrom": [0.0, 0.45, 0.9, 1.35, 1.73, 2.09, 2.5], "uncorrected_energy_eV": [0.0, 0.05, 0.16, 0.28, 0.48, -0.04, -0.3], "lengths_angstrom": {"N9–H284": [2.51, 2.2, 1.97, 1.83, 1.43, 1.08, 1.03], "Si22–C37": [2.72, 2.76, 2.56, 2.19, 1.99, 1.94, 1.89], "Si22–H284": [1.73, 1.73, 1.72, 1.76, 1.73, 1.81, 2.03], "C37–H284": [1.09, 1.09, 1.1, 1.11, 1.33, 1.72, 2.06]}}}, "hydrogen's_vibrations_in_r²SCAN": {"moving_atoms_with_all_others_held": ["H284"], "harmonic_modes_per_cm": {"start": [590, 838, 2959], "top": ["1118i", 1031, 1575], "end": [1142, 1164, 3116]}, "zero_point_energy_to_add_eV": {"barrier": {"H": -0.11, "D": -0.078}, "reverse_barrier": {"H": -0.175, "D": -0.124}, "reaction_energy": {"H": 0.064, "D": 0.045}}}, "rates": {"about": "Estimates as (kT/h) exp(−barrier/kT), with any zero-point term above, and with no entropy or tunnelling. They are for atoms that already lie as at that end, so the supply of a reactant isn't in them. A barrier under 0.15 eV has none, nor has a path with no top between its ends, or an end that is held or that lies over a dip. The isotope ratio is from the harmonic partition functions of the modes above. An error of 0.1 eV is a factor of 18 at 125 °C, and of 6 at 400 °C.", "forward at 125 °C": {"log10_per_second": {"HSE06": 9.4, "HISS": 7.9, "r²SCAN": 8.4}, "spread_in_decades": 1.5, "rate_over_that_with_D_for_every_moving_H": 2.9}, "forward at 400 °C": {"log10_per_second": {"HSE06": 11.1, "HISS": 10.2, "r²SCAN": 10.5}, "spread_in_decades": 0.9, "rate_over_that_with_D_for_every_moving_H": 2.1}, "reverse at 125 °C": {"log10_per_second": {"HSE06": 4.1, "HISS": 3.0, "r²SCAN": 5.4}, "spread_in_decades": 2.4, "rate_over_that_with_D_for_every_moving_H": 4.5}, "reverse at 400 °C": {"log10_per_second": {"HSE06": 7.9, "HISS": 7.3, "r²SCAN": 8.7}, "spread_in_decades": 1.4, "rate_over_that_with_D_for_every_moving_H": 2.5}}, "electrons_in_HSE06": {"gap of 4H-SiC, eV": 3.13, "start": {"iao_charges": {"H284": 0.11, "N9": -1.0, "Si22": 1.32, "C37": -0.92}, "localised orbitals over the valence edge of 4H-SiC": [{"eV": 2.92, "spin": "both", "filling": 0.0, "largest_shares": {"Si22": 0.19, "C6": 0.04, "N9": 0.04, "N5": 0.04}}]}, "top": {"iao_charges": {"H284": 0.29, "N9": -0.97, "Si22": 1.29, "C37": -1.07}}, "end": {"iao_charges": {"H284": 0.31, "N9": -0.86, "Si22": 1.24, "C37": -1.08}}}, "ends_in_HSE06": {"start": [{"atom": "H284", "bonds_angstrom": {"C37": 1.095, "Si22": 1.739}, "bond_angles_degrees": [140.1]}, {"atom": "N9", "bonds_angstrom": {"Si22": 1.719, "Si23": 1.804, "Si25": 1.879}, "bond_angles_degrees": [111.9, 118.5, 121.9]}, {"atom": "Si22", "bonds_angstrom": {"N9": 1.719, "N5": 1.72, "H284": 1.739, "C6": 1.895}, "bond_angles_degrees": [82.0, 95.2, 95.5, 117.7, 118.8, 123.4]}, {"atom": "C37", "bonds_angstrom": {"H284": 1.095, "Si49": 1.871, "Si55": 1.871, "Si50": 1.882}, "bond_angles_degrees": [94.2, 94.7, 113.0, 113.0, 114.7, 125.3]}], "end": [{"atom": "H284", "bonds_angstrom": {"N9": 1.032}}, {"atom": "N9", "bonds_angstrom": {"H284": 1.032, "Si23": 1.867, "Si22": 1.908, "Si25": 1.937}, "bond_angles_degrees": [81.1, 81.5, 83.4, 117.0, 117.8, 119.5]}, {"atom": "Si22", "bonds_angstrom": {"N5": 1.763, "C37": 1.887, "C6": 1.908, "N9": 1.908}, "bond_angles_degrees": [93.1, 106.6, 109.8, 114.8, 115.2, 115.5]}, {"atom": "C37", "bonds_angstrom": {"Si22": 1.887, "Si49": 1.892, "Si55": 1.902, "Si50": 1.918}, "bond_angles_degrees": [107.4, 107.9, 108.8, 108.8, 111.0, 112.9]}]}, "near_atoms_in_HSE06_angstrom": {"start": {"H284": [0.04, -1.41, 0.0], "C37": [-0.25, -1.13, 1.02], "N9": [0.09, 0.64, -1.52], "Si22": [-0.35, -1.02, -1.65], "Si50": [-1.57, 0.14, 1.47], "Si55": [1.47, -0.6, 1.53], "C38": [-1.12, 1.86, 0.85], "C40": [1.84, 1.11, 0.85], "Si23": [-1.16, 1.83, -1.0], "Si25": [1.82, 1.17, -1.01], "Si56": [0.58, 2.36, 1.49], "N5": [-1.98, -1.57, -1.57], "C6": [1.02, -2.28, -1.99], "Si49": [-0.71, -2.87, 1.52], "C39": [2.69, -1.83, 0.77], "C34": [-3.26, -0.38, 0.81], "N7": [-2.8, 1.33, -1.47], "Si19": [-3.24, -0.35, -1.07], "Si24": [2.76, -1.82, -1.13], "C65": [-1.54, 0.12, 3.35], "C70": [1.46, -0.61, 3.39], "C10": [-0.64, 3.55, -1.7], "C44": [0.57, -4.02, 0.74], "Si82": [-0.26, -1.11, 3.99], "C42": [-2.4, -3.31, 0.81], "Si27": [-2.42, -3.32, -1.07], "Si29": [0.54, -4.06, -1.18], "Si194": [1.19, -1.77, -3.88], "C64": [-0.7, -2.85, 3.38], "O267": [-0.32, -1.72, -4.52]}, "top, those over 0.1 Å from the start": {"H284": [0.0, 0.0, 0.0], "C37": [-0.24, -1.05, 0.76], "N9": [0.11, 0.58, -1.32], "Si22": [-0.32, -1.2, -1.22], "Si49": [-0.69, -2.83, 1.42]}, "end, those over 0.1 Å from the start": {"H284": [0.15, 0.59, -0.26], "C37": [-0.26, -1.13, 0.79], "N9": [0.13, 0.64, -1.29], "Si22": [-0.32, -1.21, -1.09], "Si25": [1.96, 1.21, -0.99], "Si194": [1.11, -1.73, -3.79]}}, "other_routes_in_r²SCAN": ["Its top lies 0.08 eV over the given one's.", "Its top lies 0.13 eV over the given one's."], "run_times": ["r²SCAN relaxation in our DFT code (283 atoms): 42 s on 16 vCPUs (AMD EPYC).", "r²SCAN single point with a search for lower states in our DFT code, 4 runs (283 to 284 atoms): 94 to 193 s each on 16 vCPUs (AMD EPYC, AMD EPYC 9755).", "sketches of the reaction's routes from a model of springs: 5 s on 2 vCPUs (Intel Xeon).", "searches for saddles and their ends with a learned potential, and not DFT (284 atoms): 20 s on one shared H100.", "r²SCAN single point in our DFT code, 3 runs (284 atoms): 45 to 51 s each on 16 vCPUs (AMD EPYC, Intel Xeon).", "r²SCAN relaxation of a reaction's end in our DFT code, 6 runs (284 atoms): 71 to 159 s each on 16 vCPUs (AMD EPYC, Intel Xeon, Intel Xeon 6975P-C).", "r²SCAN elastic band in our DFT code, 3 runs (284 atoms): 429 to 655 s each on 16 vCPUs (AMD EPYC, AMD EPYC 9755, Intel Xeon).", "HSE06 relaxation in our DFT code (283 atoms): 272 s on 16 vCPUs (AMD EPYC).", "HSE06 single point with a search for lower states in our DFT code (283 atoms): 34 s on one H100.", "HSE06 relaxation of a reaction's end in our DFT code, 2 runs (284 atoms): 208 to 362 s each on 16 vCPUs (AMD EPYC, AMD EPYC 9755).", "HSE06 elastic band in our DFT code (284 atoms): 4,032 s on 32 vCPUs (Intel Xeon).", "HSE06 single point with a search for lower states in our DFT code, 3 runs (284 atoms): 525 to 671 s each on 32 vCPUs (AMD EPYC, Intel Xeon).", "HISS single point with a search for lower states in our DFT code, 3 runs (284 atoms): 547 to 742 s each on 32 vCPUs (AMD EPYC, Intel Xeon).", "HISS single point with a search for lower states in our DFT code (283 atoms): 56 s on one H200.", "r²SCAN displacements of hydrogen in our DFT code, 3 runs (284 atoms): 144 to 171 s each on 16 vCPUs (AMD EPYC)."]}